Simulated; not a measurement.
{"formula": "C16H11BrI2Te", "space_group": "P-1", "property": "Bader charges", "method": {"name": "r²SCAN+rVV10, with Bader's analysis of the density", "program": "our DFT code", "known_error": "In our tests on over 100 crystals, our DFT code's and VASP's mean charges of an element differed by 0.01 e in the median, and by about 0.3 e at most, in perchlorates, where our DFT code's match a calculation with all the electrons."}, "notes": ["Sites are numbered by element in the order of the structure's list, and are given only where an element's atoms differ by 0.05 e or more.", "A Bader charge is not an oxidation state: in a salt it's usually smaller, and in an alloy it also counts how the atoms share the space.", "Our own script averages the atoms' charges, and gives any maximum of the density on a bond between two like atoms of a non-metal or metalloid to those atoms.", "The values leave out spin–orbit coupling.", "The remaining notes are on the crystal's structure and ground state.", "In a crystal of molecules, the gap in r²SCAN+rVV10 was typically 35 to 45% narrower than by G₀W₀ in our tests."], "structure": {"cell": {"a": 8.219, "b": 9.623, "c": 11.448, "alpha": 105.81, "beta": 90.12, "gamma": 102.99}, "sites": [["C", "2i", 0.0029, 0.4327, 0.3368], ["C", "2i", 0.0769, 0.3382, 0.3801], ["C", "2i", 0.1006, 0.561, 0.3166], ["C", "2i", 0.1429, 0.8019, 0.957], ["C", "2i", 0.1495, 0.672, 0.9818], ["C", "2i", 0.2362, 0.0709, 0.9967], ["C", "2i", 0.242, 0.9395, 0.0274], ["C", "2i", 0.2494, 0.3721, 0.4037], ["C", "2i", 0.2472, 0.6755, 0.0841], ["C", "2i", 0.2734, 0.593, 0.3389], ["C", "2i", 0.3353, 0.2052, 0.0603], ["C", "2i", 0.3401, 0.8077, 0.1578], ["C", "2i", 0.3485, 0.4997, 0.3833], ["C", "2i", 0.3501, 0.9443, 0.1286], ["C", "2i", 0.4483, 0.2119, 0.1546], ["C", "2i", 0.4548, 0.0857, 0.1862], ["H", "2i", 0.0007, 0.2387, 0.3968], ["H", "2i", 0.041, 0.6358, 0.286], ["H", "2i", 0.0628, 0.8017, 0.8815], ["H", "2i", 0.0774, 0.5664, 0.925], ["H", "2i", 0.1318, 0.5915, 0.6802], ["H", "2i", 0.1531, 0.0628, 0.92], ["H", "2i", 0.2454, 0.5723, 0.1055], ["H", "2i", 0.3067, 0.2979, 0.4371], ["H", "2i", 0.3324, 0.3057, 0.0358], ["H", "2i", 0.4833, 0.5241, 0.3996], ["H", "2i", 0.4674, 0.6831, 0.7993], ["Te", "2i", 0.4336, 0.7983, 0.3301], ["I", "2i", 0.1792, 0.9578, 0.4324], ["I", "2i", 0.3117, 0.3568, 0.7876], ["Br", "2i", 0.3747, 0.8894, 0.6913]], "relaxed_in": "r²SCAN+rVV10", "starting_structure": "a measured one from the Crystallography Open Database"}, "values": {"mean_charges_e": {"C": -0.07, "H": 0.07, "Te": 1.14, "I": -0.38, "Br": -0.1}, "charges_of_unlike_sites_e": {"C1": -0.03, "C2": -0.03, "C3": -0.02, "C4": -0.03, "C5": -0.02, "C6": -0.03, "C7": 0.0, "C8": -0.03, "C9": 0.0, "C10": -0.4, "C11": -0.02, "C12": -0.36, "C13": -0.03, "C14": 0.04, "C15": 0.03, "C16": -0.12, "I1": -0.35, "I2": -0.41}, "mean_basin_volumes_Å3": {"C": 11.3, "H": 6.8, "Te": 24.1, "I": 50.0, "Br": 33.5}}, "ground_state": {"method": "r²SCAN+rVV10", "program": "our DFT code", "energy_above_hull_meV_per_atom": 197, "magnetic_order": "none"}, "notes_on_the_results": {"notes": ["The basins leave out 2% of the cell, where the density is under 0.001 electrons per bohr³."]}, "run_times": {"this_property": ["Our DFT code, r²SCAN+rVV10 single point with Bader charges (62 atoms, 60 k-points): 61 s on 16 vCPUs (Intel Xeon)."]}}